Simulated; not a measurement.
{"formula": "Cd5Se4S", "space_group": "P3m1", "property": "spin–orbit splittings at the band edges", "method": {"name": "r²SCAN with spin–orbit coupling", "program": "dft", "known_error": "In our tests on 11 semiconductors with no atom heavier than tellurium, r²SCAN's split-off energies were typically 5% under the measured ones (in Carrier and Wei, arXiv:cond-mat/0403409), while its gaps are usually too narrow, and its spin splittings have had only one test against measurement (Sakano et al., arXiv:1205.3005)."}, "notes": ["The bands, and so the gap, were made self-consistent with spin–orbit coupling, with no atom moved."], "caution": "The crystal's structure or ground state is in some doubt; see the notes after the results.", "structure": {"cell": {"a": 4.281, "c": 34.916}, "sites": [["Cd", "1a", 0, 0, 0], ["Cd", "1a", 0, 0, 0.1952], ["Cd", "1a", 0, 0, 0.3902], ["Cd", "1a", 0, 0, 0.5934], ["Cd", "1a", 0, 0, 0.7966], ["Cd", "1b", "1/3", "2/3", 0.0934], ["Cd", "1b", "1/3", "2/3", 0.2885], ["Cd", "1b", "1/3", "2/3", 0.4918], ["Cd", "1b", "1/3", "2/3", 0.695], ["Cd", "1b", "1/3", "2/3", 0.8983], ["Se", "1a", 0, 0, 0.1193], ["Se", "1a", 0, 0, 0.3145], ["Se", "1a", 0, 0, 0.5177], ["Se", "1a", 0, 0, 0.7209], ["Se", "1a", 0, 0, 0.9241], ["Se", "1b", "1/3", "2/3", 0.4161], ["Se", "1b", "1/3", "2/3", 0.6193], ["Se", "1b", "1/3", "2/3", 0.8225], ["S", "1b", "1/3", "2/3", 0.0207], ["S", "1b", "1/3", "2/3", 0.2159]], "relaxed_in": "r²SCAN+rVV10", "starting_structure": "a calculated one from the Alexandria database"}, "values": {"r²SCAN_gap_without_the_coupling_eV": 1.12, "r²SCAN_gap_with_the_coupling_eV": 1.01, "valence_top_at": "Γ", "conduction_bottom_at": "Γ", "valence_spin_splitting_meV": 0, "valence_spin_splitting_coefficient_α_eV_Å": "under 0.05", "conduction_spin_splitting_meV": 0, "conduction_spin_splitting_coefficient_α_eV_Å": 0.06}, "ground_state": {"method": "r²SCAN+rVV10", "program": "dft", "energy_above_hull_meV_per_atom": 5, "magnetic_order": "none"}, "notes_on_the_results": {"notes": ["Without the coupling, neither edge is a threefold level that lies clear of the other bands, so no split-off energy is given.", "Spins at the valence edge: the band's two branches lie within 1 meV of each other. Near Γ they have no splitting that is linear in k, or one with a coefficient under 0.05 eV Å.", "Spins at the conduction edge: the band's two branches lie within 1 meV of each other. Near Γ they part by 2αk, with a linear coefficient α of 0.06 eV Å across [0 0 1] and next to nothing along it. The spins circle round the point at right angles to k, in Rashba's pattern. Their component along any one axis makes up at most 50% of their squared length, with each direction of k weighted by its splitting squared. By the same measure, Rashba's pattern makes up 100%.", "The remaining notes are on the crystal's structure and ground state.", "At its size, the gap in r²SCAN+rVV10 is typically 20 to 40% too narrow, by our tests, and can be under half the real one."]}, "run_times": {"this_property": ["r²SCAN single point (20 atoms, 27 k-points): 28 s on 4 vCPUs (AMD EPYC).", "r²SCAN single point (20 atoms, 144 k-points): 23 s on 16 vCPUs (AMD EPYC).", "r²SCAN single point with band energies (20 atoms, 27 k-points, bands at 26 k-points): 19 s on 16 vCPUs (AMD EPYC).", "r²SCAN single point with band energies (20 atoms, 27 k-points, bands at 6 k-points): 28 s on 4 vCPUs (AMD EPYC).", "r²SCAN+SOC single point with band energies (20 atoms, 27 k-points, with a search for the band edges over many further k-points): 2.1 min on 16 vCPUs (AMD EPYC).", "Together these used 48 vCPU-minutes."]}}